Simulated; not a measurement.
{"formula": "Ag3PS3", "space_group": "R3c", "property": "relaxed structure and formation energy", "method": {"name": "r²SCAN", "program": "dft", "known_error": "On compounds other than oxides and halides in our tests, it missed measured formation enthalpies by 0.06 eV per atom and volumes by 1.6% on average. Its competing phases and elements may have used any of our builds. Put on one zero, their energies agreed within 0.13 meV per atom in nine of ten, but about one magnetic run in fifty ended in another state."}, "notes": ["A learned potential took the relaxation's first steps, and DFT finished it. No distortion of lower symmetry was looked for, except any that an order of spins or orbitals brings, so the crystal may be unstable against one.", "The hull is built from a list of measured and predicted phases of these elements, in the same method. Most of those were relaxed by a learned potential and then loosely by DFT, which in a few left the potential's cell as it was.", "In our tests the cohesive energies of 22 transition metals missed by 0.4 eV per atom on average, and a compound carries its elements' errors in proportion.", "The formation energy is relative to fcc Ag, black P (measured enthalpies usually start from red P or else from white P, which lies higher) and orthorhombic S₈.", "r²SCAN puts Cu's and Ag's filled d levels too high, so such a compound's gap is typically 0.6 to 1.1 eV too narrow, and can close."], "caution": "Some of these results are doubtful; see the notes after them.", "structure": {"cell": {"a": 10.458, "c": 9.39}, "sites": [["Ag", "18b", 0.0434, 0.4219, 0], ["P", "6a", 0, 0, 0.1068], ["S", "18b", 0.2106, 0.0967, 0.0019]], "relaxed_in": "r²SCAN", "before_relaxation": {"source": "a guess, made by putting other elements into another crystal's structure, and relaxing or resizing it with learned potentials", "space_group": "R3c", "cell": {"a": 10.618, "c": 9.207}, "sites": [["Ag", "18b", 0.037, 0.4077, 0], ["P", "6a", 0, 0, 0.1082], ["S", "18b", 0.2096, 0.0987, 0.0026]]}}, "values": {"formation_energy_eV_per_atom": -0.165, "energy_above_hull_meV_per_atom": 66, "cohesive_energy_eV_per_atom": 3.14, "band_gap_eV": 1.47, "gap_is_direct": false, "least_direct_gap_eV": 1.99, "density_g_per_cm3": 5.05, "volume_Å3_per_atom": 21.18, "magnetic_order": "none", "dimensions_of_bonding": 3, "is_polar": true, "nearest_neighbours_Å": {"P–S": 2.15, "Ag–S": 2.44}, "neighbours": {"Ag": "3 S (1 at 2.44, 1 at 2.45 and 1 at 2.79 Å, the nearest two 167° apart) [AgS₃, flat, with angles of 95, 98 and 167°]", "P": "3 S at 2.15 Å", "S": "1 P at 2.15 Å and 3 Ag (1 at 2.44, 1 at 2.45 and 1 at 2.79 Å)"}, "shortest_distances_of_other_pairs_Å": {"Ag–Ag": 3.42}, "lowest_mixture_of_other_formulas": [{"formula": "Ag3PS4", "space_group": "Pmn2_1", "share_of_atoms": 0.857, "formation_energy_eV_per_atom": -0.266, "structure_is_from": "the Materials Project"}, {"formula": "Ag", "share_of_atoms": 0.097}, {"formula": "Ag3P11", "space_group": "Cm", "share_of_atoms": 0.045, "formation_energy_eV_per_atom": -0.06, "structure_is_from": "the Materials Project"}], "energy_above_that_mixture_meV_per_atom": 66}, "notes_on_the_results": {"notes": ["Through its 3 S, Ag shares corners with 6 Ag (Ag–S–Ag 89 to 124°) and 3 P. Through its 3 S, P shares corners with 9 Ag.", "Another structure of this formula, one built by analogy with a form of Ag₃AsS₃, in space group C2/c, lies 35 meV per atom below the crystal. That structure has a formation energy of −0.200 eV per atom and 21.2 Å³ per atom, and is listed with 28 atoms in its primitive cell. On its own mesh of k-points, that structure's gap is 1.9 eV in r²SCAN.", "No moments survive from a start with parallel spins.", "The band gap is indirect, from Γ to the zone-boundary point k = (0.5, 0.5, 0). The least direct gap lies at a point near k = (0, 0, 0.53). Here k is in the reciprocal axes of the conventional cell."]}, "run_times": {"relaxation_and_ground_state": ["The learned potential PET-MAD, first guess at the structure, which DFT may not use (14 atoms): 10 s on 4 vCPUs (Intel Xeon).", "r²SCAN single point, 2 runs (14 atoms): 19 s (144 k-points) and 22 s (54 k-points, spin-polarised) on 4 vCPUs (AMD EPYC).", "r²SCAN relaxation (14 atoms, 54 k-points, 7 steps): 28 s on 4 vCPUs (AMD EPYC).", "r²SCAN single point with band energies, 2 runs (14 atoms, 54 k-points): 16 s (bands at 15 k-points) and 24 s (bands at 39 k-points) on 4 vCPUs (AMD EPYC).", "Together these used 7.9 vCPU-minutes."]}}